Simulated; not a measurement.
{"series": "The residual resistivity of Mo (bcc) with Sn on sites of Mo", "what_changes": "their number", "about": "These values are gathered from the members' own records, and the series may have further members that aren't given here. A pair of members is compared in the methods that have both. The methods disagree on it if two put it in opposite orders, each by more than any stated margin, and it's otherwise too close to tell if one is within that margin. Signs are counted likewise. A percentage is null where the mean size is within the margin. Agreement between methods doesn't show that they're right.", "quantities": [{"quantity": "the residual resistivity, in µΩ·cm", "methods_and_checks": ["The Kubo–Greenwood formula on plane-wave DFT in VASP, with our own extrapolation from an added scattering rate η to none, in three random supercells of about 200 sites, with their atoms at rest after relaxations by a learned potential and then PBEsol. The cells' scatter leaves a value unsure by several per cent or more, in all the methods alike, so close members' order is unsure. We didn't calculate whether a crystal would hold so much disorder. We compared about 680 of our results with about 3 defects for each 100 sites, in PBEsol, with the dilute limit by another method and program, which they needn't match exactly. In hosts with ample carriers, about 530 defects with no spin gave a median of 0.99 times that limit, with four fifths between 0.78 and 1.22 times, and all between 0.3 and 2.5. Another 70 weak scatterers, whose limit is under 5 µΩ·cm, gave 0.8 to 2.3 times, and 34 that were run with spin 0.2 to 1.9. In semimetals and other hosts with few carriers, 46 gave 0.1 to 3.3 times. That leaves out the cases that we call unresolved and ten whose guests lay in another place, and no larger amount was compared. The functionals share these errors, so their spread is no bound on them. This method narrowly passed its lab check on crystals. r²SCAN (or PBEsol, for three with moments) was off by a factor of 1.32 on average, where our limit for passing is 1.35, against the measured residual resistivities of 21 crystals with 2 to 26% of vacancies or solutes. It gave 0.6 to 1.3 times the measured value, but 3.5 times for one nitride whose perfect crystal is unstable. It put in the right order all ten pairs that differ only in amount, and whose measured values differ by over 20%. None had interstitials or exchanged atoms, and none was of NiAl, TiN, Ru, Mo, Rh or Ir."], "members": [{"member": "3.0 for each 100 of all its sites", "r²SCAN": 22.9, "PBEsol": 22.3, "LDA": 22.1}, {"member": "6.0 for each 100 of all its sites", "r²SCAN": 48.8, "PBEsol": 47.1, "LDA": 46.7}, {"member": "12.0 for each 100 of all its sites", "r²SCAN": 104.0, "PBEsol": 98.7, "LDA": 96.9}], "agreement": {"margin": 2.0, "all methods": {"on_each_member's_sign": {"agree": 3, "disagree": 0}, "on_each_pair's_order": {"agree": 3, "disagree": 0}}, "PBEsol against r²SCAN": {"on_each_member's_sign": {"agree": 3, "disagree": 0}, "on_each_pair's_order": {"agree": 3, "disagree": 0}, "mean_difference": -2.53, "mean_absolute_difference_as_percent_of_the_mean_size": 4.3, "mean_absolute_difference_in_changes_between_members_as_percent_of_their_mean_size": 5.8}, "LDA against r²SCAN": {"on_each_member's_sign": {"agree": 3, "disagree": 0}, "on_each_pair's_order": {"agree": 3, "disagree": 0}, "mean_difference": -3.33, "mean_absolute_difference_as_percent_of_the_mean_size": 5.7, "mean_absolute_difference_in_changes_between_members_as_percent_of_their_mean_size": 7.8}}}]}